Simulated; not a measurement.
{"formula": "KCeP4O12", "space_group": "P2_1/c", "property": "orbital make-up of the electronic states", "method": {"name": "r²SCAN+U (U = 1 eV on Ce), with Löwdin's projections of the states", "program": "dft", "known_error": "We haven't tested it with a U on an f shell, and without a U another choice of orbitals often changes a share by 10 to 60% of itself, and typically moves a centre by 0.1 eV, or by 0.3 for an early metal's d and 0.7 for a metal's p."}, "notes": ["The DFT code projects the states on free atoms' orbitals, made orthogonal by Löwdin's method, and our own script averages over energy, so counts and shares are approximate.", "A shell's centre is the mean energy of the middle 80% of its filled states, over all its element's atoms, and its marks are the means around their 10% and 90% points. Its count includes its share of the bonds, so a formally empty shell has one too.", "Energies are from the valence-band top, and states are counted down to −12 eV, or −17 for K 3p. A shell may have gaps between its marks, so its centre is a mean and needn't be a level. Weight in a distant band can pull a mark far out, and the centre too.", "The U lowers the filled states of the shell that it acts on and raises the empty ones, so these figures depend on its size.", "The shares of the highest filled and the lowest empty state are means over any states that are degenerate with them. Those within 0.3 eV can differ, since a flatter band nearby can outweigh that state.", "The rest of the states lies in shells that aren't named, such as most elements' outer s, or in no orbital, as between the atoms. Most metals' empty p shells aren't projected on, so their neighbours' counts and shares take in part of that weight.", "The d shell of Ce is wide enough to take in part of the neighbours' states, so its weight in the filled states can be too high.", "These states are calculated without spin–orbit coupling, which would split Ce 4f.", "The remaining notes are on the crystal's structure and ground state.", "In our tests on UO₂, CeO₂ and CeF₃, the gap in r²SCAN+U was about 1 to 3 eV too narrow (against the measured gaps in Chen and Kaltsoyannis, J. Phys. Chem. C 126, 11426, 2022; Lukens et al., Chemical Science, 2023; and Itoh et al., Journal of Luminescence, 2009).", "r²SCAN+U can choose the wrong magnetic order, or give one to a crystal that really has none."], "caution": "Some of these results are doubtful; see the notes after them.", "structure": {"cell": {"a": 7.434, "b": 13.29, "c": 12.606, "beta": 126.07}, "sites": [["K", "4e", 0.066, 0.2248, 0.0687], ["Ce", "4e", 0.4679, 0.217, 0.9769], ["P", "4e", 0.012, 0.5978, 0.2458], ["P", "4e", 0.1041, 0.6132, 0.7424], ["P", "4e", 0.3548, 0.6258, 0.1996], ["P", "4e", 0.4549, 0.0889, 0.701], ["O", "4e", 0.0709, 0.5152, 0.8012], ["O", "4e", 0.1045, 0.1398, 0.8874], ["O", "4e", 0.108, 0.6203, 0.1629], ["O", "4e", 0.1906, 0.6026, 0.39], ["O", "4e", 0.1896, 0.1617, 0.3075], ["O", "4e", 0.2039, 0.6899, 0.8485], ["O", "4e", 0.2783, 0.579, 0.7131], ["O", "4e", 0.3448, 0.7073, 0.1153], ["O", "4e", 0.3713, 0.156, 0.5863], ["O", "4e", 0.3755, 0.5225, 0.1429], ["O", "4e", 0.3915, 0.1116, 0.7908], ["O", "4e", 0.4761, 0.1319, 0.1558]], "relaxed_in": "r²SCAN+U (U = 1 eV on Ce)", "starting_structure": "a calculated one from the Materials Project"}, "values": {"filled_shells": {"K 3p": {"electrons_per_atom": 6.0, "centre_eV": -13.11, "lower_mark_eV": -13.2, "upper_mark_eV": -13.0}, "Ce 5d": {"electrons_per_atom": 1.0, "centre_eV": -6.14, "lower_mark_eV": -8.3, "upper_mark_eV": -3.6}, "Ce 4f": {"electrons_per_atom": 1.2, "centre_eV": -0.21, "lower_mark_eV": -3.6, "upper_mark_eV": 0.0}, "P 3p": {"electrons_per_atom": 1.0, "centre_eV": -7.58, "lower_mark_eV": -11.0, "upper_mark_eV": -4.4}, "O 2p": {"electrons_per_atom": 4.8, "centre_eV": -5.23, "lower_mark_eV": -8.4, "upper_mark_eV": -3.2}}, "shares_within_0.3_eV_of_the_valence_band_top_percent": {"Ce 4f": 98, "O 2p": 2}, "shares_within_0.3_eV_of_the_conduction_band_bottom_percent": {"Ce 4f": 98, "O 2p": 1, "the rest": 1}, "shares_of_the_highest_filled_state_percent": {"Ce 4f": 98, "O 2p": 2}, "shares_of_the_lowest_empty_state_percent": {"Ce 4f": 99}, "other_spins_edge_below_the_valence_band_top_eV": 2.8, "other_spins_edge_above_the_conduction_band_bottom_eV": 0.89, "top_and_bottom_have_opposite_spins": false}, "ground_state": {"method": "r²SCAN+U", "program": "dft", "energy_above_hull_meV_per_atom": 0, "magnetic_order": "ferromagnetic", "kind_of_order_is_decided_in_this_method": false}, "notes_on_the_results": {"notes": ["What a shell has below the lowest energy that is counted, as in the 2s bands of N, O and F, is left out, so its count can be short. That limit may run through a band here, so the marks and centres of P 3p may depend on it.", "The highest energy at which K 3p holds most of the states is −12.96 eV, with no empty range between that and the next filled states.", "The remaining notes are on the crystal's structure and ground state.", "The magnetic order is undecided, since the lowest states are too close to rank with confidence.", "The electrons with a U may settle in several states, and this is the lowest that a search found in this cell."]}, "run_times": {"this_property": ["r²SCAN+U single point with density of states (72 atoms, 36 k-points, 240-point k-mesh for the density of states, spin-polarised): 15 min on 16 vCPUs (AMD EPYC)."]}}